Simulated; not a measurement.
{"formula": "Cs4Fe2O5", "space_group": "C2/c", "property": "relaxed structure and formation energy", "method": {"name": "r²SCAN+U (U = 2.5 eV on Fe)", "program": "dft", "known_error": "On oxides and halides with a U in our tests, it missed measured formation enthalpies by 0.03 eV per atom and volumes by 1% on average. Its competing phases and elements may have used any of our builds. Put on one zero, their energies agreed within 0.13 meV per atom in nine of ten, but about one magnetic run in fifty ended in another state."}, "notes": ["A learned potential took the relaxation's first steps, and DFT finished it. No distortion of lower symmetry was looked for, except any that an order of spins or orbitals brings, so the crystal may be unstable against one.", "The hull is built from a list of measured and predicted phases of these elements, in the same method. Most of those were relaxed by a learned potential and then loosely by DFT, which in a few left the potential's cell as it was.", "The energies of the metals with a U, and of O₂, F₂ and Cl₂, each have a shift that is fitted to measured formation enthalpies.", "A label such as Cs1 counts that element's sites, in the structure's order.", "The formation energy is relative to bcc Cs, Fe's fitted energy and O₂'s fitted energy.", "In our tests on oxides, the gap in r²SCAN with a U missed measured ones by 0.5 eV on average, and was about as often too wide as too narrow.", "r²SCAN+U can choose the wrong magnetic order, or give one to a crystal that really has none."], "values": {"formation_energy_eV_per_atom": -1.657, "energy_above_hull_meV_per_atom": 0, "band_gap_eV": 2.97, "gap_is_direct": false, "least_direct_gap_eV": 3.0, "density_g_per_cm3": 4.83, "volume_Å3_per_atom": 22.62, "magnetic_order": "antiferromagnetic", "kind_of_order_is_decided_in_this_method": true, "net_moment_μB_per_formula_unit": 0.0, "dimensions_of_bonding": 3, "is_polar": false, "nearest_neighbours_Å": {"Fe–O": 1.83, "Cs–O": 2.88}, "neighbours": {"Cs1": "8 O at 3.10 to 3.78 Å and 2 Fe at 3.48 Å", "Cs2": "6 O (2 at 2.88, 2 at 3.21 and 2 at 3.46 Å)", "Cs3": "6 O at 2.98 to 3.22 Å", "Fe": "4 O (1 at 1.83, 1 at 1.89 and 2 at 1.94 Å) [FeO₄ tetrahedron, angles 92 to 114°]", "O1": "2 Fe at 1.89 Å (180° apart) and 4 Cs (2 at 3.12 and 2 at 3.16 Å)", "O2": "2 Fe at 1.94 Å (88° apart) and 5 Cs at 2.98 to 3.78 Å", "O3": "1 Fe at 1.83 Å and 6 Cs at 2.88 to 3.23 Å"}, "shortest_distances_of_other_pairs_Å": {"Fe–Fe": 2.69, "Cs–Cs": 3.53}, "lowest_mixture_of_other_formulas": [{"formula": "Cs3FeO3", "space_group": "P2_1/c", "share_of_atoms": 0.636, "formation_energy_eV_per_atom": -1.576, "structure_is_from": "the Materials Project"}, {"formula": "CsFeO2", "space_group": "Pbca", "share_of_atoms": 0.364, "formation_energy_eV_per_atom": -1.78, "structure_is_from": "the Materials Project"}], "energy_above_that_mixture_meV_per_atom": -7}, "structure": {"cell": {"a": 7.454, "b": 18.169, "c": 7.689, "beta": 107.13}, "sites": [["Cs", "4e", 0, 0.0183, 0.25], ["Cs", "4e", 0, 0.4661, 0.25], ["Cs", "8f", 0.1542, 0.3214, 0.614], ["Fe", "8f", 0.1487, 0.1585, 0.9006], ["O", "4c", 0.25, 0.25, 0], ["O", "8f", 0.1204, 0.1526, 0.6422], ["O", "8f", 0.2224, 0.4186, 0.9682]], "relaxed_in": "r²SCAN+U (U = 2.5 eV on Fe)", "before_relaxation": {"source": "a calculated one from the Materials Project", "space_group": "C2/c", "cell": {"a": 7.447, "b": 18.171, "c": 7.712, "beta": 106.73}, "sites": [["Cs", "4e", 0, 0.0184, 0.25], ["Cs", "4e", 0, 0.464, 0.25], ["Cs", "8f", 0.1549, 0.3206, 0.6156], ["Fe", "8f", 0.1501, 0.1572, 0.9025], ["O", "4c", 0.25, 0.25, 0], ["O", "8f", 0.1202, 0.1503, 0.644], ["O", "8f", 0.2214, 0.4193, 0.9666]]}}, "notes_on_the_results": {"notes": ["Through its 4 O, Fe shares an edge with 1 Fe, and a corner with 1 Fe (Fe–O–Fe 180°). That count leaves out Cs.", "An estimate puts this formula's other structure higher. It rests on a stored DFT result in the DFT code's r²SCAN+U+rVV10, shifted by a fit to the scale of the DFT code's r²SCAN+U. Only the shift depends on a structure that a learned potential relaxed. The nearest is in space group P2_1/c, and is estimated to lie about 25 meV per atom higher.", "The relaxed crystal is itself among the listed phases, one from the Materials Project, and the Materials Project or the COD lists a sample in its space group.", "Occupations of the d shells' natural orbitals, out of 1 for each spin, with U = 2.5 eV on Fe: Fe, majority 1.00 × 2, 0.99 × 2, 0.98 and minority 0.25, 0.24, 0.22, 0.14, 0.13.", "The band gap is indirect, from the zone-boundary point k = (0.5, 0.5, −0.5) to Γ. The least direct gap lies at Γ. Here k is in the reciprocal axes of the conventional cell."]}, "run_times": {"relaxation_and_ground_state": ["The learned potential PET-OMat, first guess at the structure, which DFT may not use (22 atoms): 11 s on 4 vCPUs (Intel Xeon).", "r²SCAN+U single point, 20 runs (spin-polarised): from 8 s (22 atoms, 3×3×3 k-mesh, light settings) to 40 s (44 atoms, 40 k-points) on 16 vCPUs (AMD EPYC), summing to 5.2 min.", "r²SCAN+U single point (22 atoms, 3×3×3 k-mesh, light settings): 18 s on 4 vCPUs (AMD EPYC).", "r²SCAN+U relaxation, 3 runs (spin-polarised, 5 steps): from 19 s (22 atoms, 3×3×3 k-mesh) to 30 s (44 atoms, 12 k-points) on 16 vCPUs (AMD EPYC), summing to 77 s.", "r²SCAN+U single point with band energies, 2 runs (22 atoms, 80 k-points, spin-polarised): 56 s (bands at 27 k-points) and 74 s (bands at 65 k-points) on 16 vCPUs (AMD EPYC).", "Together these used 2.4 vCPU-hours."]}}